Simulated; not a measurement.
{"formula": "CsPbCl3", "space_group": "Pm-3m", "property": "a U for most anions' p and metals' d shells, and the gap", "method": {"name": "ACBN0, starting from the crystal as relaxed in r²SCAN+rVV10", "program": "Octopus 16.4; Quantum ESPRESSO 7.5", "run_in": "PBEsol+U by ACBN0", "as_run": ["Octopus calculated a U, less its J, for each shell below, from its own orbitals and occupations by ACBN0, self-consistently in PBEsol, without spin or spin–orbit coupling and with no atom moved."], "by_quantity": ["band gap: PBEsol with ACBN0's U's"], "in_general": "ACBN0 gives most anions' p shells and most metals' filled or filling d shells a U, from their Hartree–Fock energy, self-consistently in PBEsol without spin–orbit coupling. Its orbitals aren't orthogonalised, which can change gaps by 1 eV. A magnet starts from its ground state's order, and its orbitals' states aren't searched. On 67 crystals, four magnetic, our tests missed measured gaps by 0.5 eV on average, and by up to 2.4. Octopus calculates the U's and the bands, and Quantum ESPRESSO checks the gap with the same U's. Our own scripts read the gaps from them."}, "notes": ["Octopus calculated a U, less its J, for each shell below, from its own orbitals and occupations by ACBN0, self-consistently in PBEsol, without spin or spin–orbit coupling and with no atom moved.", "Hubbard U: Pb 5d 14.63 and Cl 3p 5.90 eV. No other shell gets one. A state counts towards a U by its share on that shell, so the U is smaller, often by half, where the shell's band mixes with another.", "The band edges were sought on the k-mesh, and at the ground state's own edges and nearest valleys."], "structure": {"cell": {"a": 5.627}, "sites": [["Cs", "1a", 0, 0, 0], ["Pb", "1b", 0.5, 0.5, 0.5], ["Cl", "3c", 0, 0.5, 0.5]], "relaxed_in": "r²SCAN+rVV10", "starting_structure": "a calculated one from the Materials Project"}, "values": {"band_gap_by_ACBN0_in_eV": 2.8, "mean_U_of_the_most_electronegative_anion's_p_shell_by_ACBN0_in_eV": 5.9}, "notes_on_the_results": {"notes": ["Band gap: those U's give 2.80 eV (Quantum ESPRESSO, which checks it, gives 2.79 eV). It is direct. In plain PBEsol, on the same structure, the gap is 1.85 eV."]}, "run_times": {"this_calculation": ["Octopus, PBEsol ACBN0 self-consistent DFT+U ground state with a second run without U (5 atoms, 4×4×4 k-mesh, 34×34×34 real-space grid): 3.5 min on 16 vCPUs (AMD EPYC)."]}}